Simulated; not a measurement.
{"formula": "CaAg2O4", "space_group": "I4_1/a", "property": "point defect", "of": {"defect": "N on O's site"}, "method": {"name": "HSE06 supercell at one k-point, with the atoms held where r²SCAN left them after a search in PBEsol, and corrected for its size", "program": "VASP 6.6.1, with our DFT code for the band gap and the permittivities, and pydefect 0.10.1 for the correction"}, "notes": ["Charges from +3 to −1 were calculated, in a supercell of 70 atoms whose images lie 10.1 Å apart. There, at one mean-value k-point, away from Γ, VASP relaxed 17 defect structures with PBEsol, and then, with r²SCAN, the best at each charge that the defect held. A relaxation stops, often at its first step in the second functional, once it is predicted to gain under 4 meV more in the first or 8 meV in the second, and that gain is counted. One that runs out of steps may have up to 50 meV left. The size correction (after Kumagai and Oba) uses a static permittivity of 10.5 to 13.5 by axis.", "Only the nearest neighbours are listed, so longer bonds may be left out.", "The remaining notes are on the crystal's structure and ground state.", "In our tests on oxides and fluorides of Cu or Ag that is beyond divalent, the gap in r²SCAN was typically 45 to 65% narrower than HSE06's, which may itself be too wide."], "caution": "Some of these results are doubtful; see the notes after them.", "values": {"host_band_gap_eV": 2.48, "stable_charges": [2, 1, 0], "transition_levels": [{"charges": "+2/+1", "above_valence_band_eV": 0.9, "below_conduction_band_eV": 1.58}, {"charges": "+1/0", "above_valence_band_eV": 1.4, "below_conduction_band_eV": 1.08}]}, "structure": {"origin_choice": 2, "cell": {"a": 5.939, "c": 10.056}, "sites": [["Ag", "8c", 0, 0, 0], ["Ca", "4b", 0, 0.25, 0.625], ["O", "16f", 0.1488, 0.0456, 0.8233]], "relaxed_in": "r²SCAN", "starting_structure": "a calculated one from the Materials Project"}, "ground_state": {"method": "r²SCAN", "program": "our DFT code", "energy_above_hull_meV_per_atom": 0, "magnetic_order": "none"}, "notes_on_the_results": {"notes": ["VASP then ran HSE06 on five of the defect's structures and on the perfect cell, with the atoms held. Those are the states that were stable in r²SCAN or might become so, and the hybrid hasn't tested any other charge. The valence-band top is the perfect cell's highest level, moved by r²SCAN's step from its k-point to the true top, and the gap of 2.5 eV is HSE06's by our DFT code.", "As the Fermi level rises through the gap, the defect's charge goes from +2 to +1, then 0. (+2/+1) lies 0.90 eV above the valence-band top and 1.58 eV below the conduction-band bottom. (+1/0) lies 1.40 eV above the valence-band top and 1.08 eV below the conduction-band bottom. No negative state was found to be stable in the gap (though the crossing (0/−1) lies only 0.07 eV inside the conduction band).", "Counting from the valence-band top, the study from r²SCAN's energies, in the same gap, has (+2/+1) at 0.96 eV; (+1/0) at 1.17 eV.", "At a charge of 0, with one unpaired electron and 83% of the atoms' spin on one N, it has 2 Ag at 1.96 Å and 2 Ca at 2.63 Å, where O had 2 Ag at 2.00 Å and 2 Ca at 2.47 to 2.50 Å. At a charge of +1, it has 1 O at 1.30 Å, 2 Ag at 1.99 to 2.17 Å and 1 Ca at 2.47 Å, where O had 2 Ag at 2.00 Å and 2 Ca at 2.47 to 2.50 Å (of which 1 Ca is now 3.06 Å away), and lies 0.4 Å off the site, and one O atom has moved 1.4 Å towards the defect's site. At a charge of +2, with one unpaired electron and 49% of the atoms' spin on one N, it has 1 O at 1.29 Å, 1 Ag at 1.99 Å and 1 Ca at 2.60 Å, where O had 2 Ag at 2.00 Å and 2 Ca at 2.47 to 2.50 Å (of which 1 Ag is now 2.59 Å away and 1 Ca is now 2.79 Å away), and lies 0.6 Å off the site, and one O atom has moved 0.9 Å towards the defect's site.", "At a charge of +2, HSE06 leaves a force of 1.0 eV/Å, net of any in the perfect cell, on an atom, so that state might gain up to some tenths of an eV by relaxing.", "Not every starting structure settled in the search for a distortion that traps a hole at a charge of −1, so a lower state at a charge of 0 may have been missed.", "HSE06 often makes so wide a gap too narrow, by a few tenths of an eV or, in the widest, by over 2 eV, so levels may lie further from one edge or both than is given, and one just inside the true gap may be missed.", "The remaining notes are on the crystal's structure and ground state.", "Learned potentials relaxed some other structures of this formula and put them higher, and DFT didn't calculate them, so one may still be lower."], "on_the_method": {"known_error": "Only two deep acceptors' levels were checked, which were 0.06 and 0.13 eV deeper than measured."}}, "run_times": {"this_property": ["Our DFT code, r²SCAN single point (14 atoms, 4×4×4 k-mesh): 6 s on 4 vCPUs (Intel Xeon Platinum 8488C).", "Our DFT code, HSE06 single point with band energies (14 atoms, 5×5×5 k-mesh, bands at 2 k-points): 89 s on 16 vCPUs (Intel Xeon).", "Our DFT code, r²SCAN single point with band energies (14 atoms, 5×5×5 k-mesh, bands at 4 k-points): 15 s on 4 vCPUs (Intel Xeon).", "Our DFT code, r²SCAN DFPT Γ-point phonons, permittivity and Born charges with their ground state (14 atoms, 128 k-points, further k-points of its own for the field's response): 41 s on 16 vCPUs (AMD EPYC).", "pydefect, finite-size charge corrections, 29 runs: 2 to 3 s each on 4 vCPUs (AMD EPYC), summing to 72 s.", "Its runs, timed or not, include those on the perfect crystal, and the semilocal search for the defect's structures."]}}